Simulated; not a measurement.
{"formula": "La2Ni4PtSb3", "space_group": "P-4m2", "property": "optical response and colour of a metal", "method": {"name": "r²SCAN", "program": "dft", "known_error": "In our tests on 21 metals, its reflectance near 633 nm missed the measured one by 4 percentage points in the median, but by 19 to 28 in copper, TiN and AuAl₂, and in an earlier test by 38 in VN."}, "notes": ["The spectrum is that of independent particles, without local fields or spin–orbit coupling. The free electrons' damping isn't calculated, but taken as 0.1 eV. The transitions between bands are smeared by 0.1 eV, and their lifetimes, which would smooth peaks and dips, are left out.", "A reflectance is a flat surface's at normal incidence, and the colour is that of its mirror reflection in daylight. They and ε are means over polarisations. The film is free-standing and has that mean ε, and the sunlight is AM1.5G. The sphere is far smaller than the wavelength, and a value for a range is a mean over photon energy. The dip is the lowest clear local minimum from 390 to 750 nm, and its place is only rough.", "r²SCAN misplaces the f levels of La, so the transitions from or to them are unreliable.", "The lowest plasmon is taken as the first energy at which ε₁ rises through zero with an ε₂ under 2, or under 5 if that zero is sharp. The strongest peak of energy loss can lie far higher. Over 8 eV ε₁ often grazes zero, so the plasmon can be many eV wide, and another zero could have counted. Its energy hasn't been tested against measurement."], "structure": {"cell": {"a": 4.387, "c": 10.099}, "sites": [["La", "2g", 0, 0.5, 0.2506], ["Ni", "1a", 0, 0, 0], ["Ni", "1b", 0.5, 0.5, 0], ["Ni", "2g", 0, 0.5, 0.6253], ["Pt", "1c", 0.5, 0.5, 0.5], ["Sb", "1d", 0, 0, 0.5], ["Sb", "2g", 0, 0.5, 0.873]], "relaxed_in": "r²SCAN", "starting_structure": "a calculated one from the Alexandria database"}, "values": {"unscreened_plasma_energy_of_free_electrons_eV": 3.27, "least_unscreened_plasma_energy_over_polarisations_eV": 2.34, "polarisation_of_plasmon_and_onset": "across c", "lowest_plasmon_eV": 13.76, "interband_onset_eV": null, "reflectance_percent": {"450 nm": 39, "550 nm": 45, "633 nm": 49, "650 nm": 50}, "permittivity_at_633_nm": {"ε1": -0.2, "ε2": 15}, "dip_in_reflectance": {"wavelength_nm": 390, "reflectance_percent": 35}, "interband_ε2": {"0.5 eV": 44, "0.75 eV": 27, "1 eV": 29, "1.25 eV": 27, "1.5 eV": 20, "2 eV": 14, "3 eV": 9.0, "5 eV": 8.9}, "plasmonic_quality_−ε1/ε2_at_633_nm": 0.01, "colour_CIELAB": {"L*": 73, "a*": 0, "b*": 7, "C*": 7}, "sunlight_absorbed_by_an_opaque_piece_percent": 48, "daylight_through_a_10_nm_film_percent": 33, "width_of_hyperbolic_range_eV": 0.0, "absorption_of_a_small_sphere_in_water_um2_per_um3": {"400 to 700 nm": 19, "700 to 1350 nm": 6.6}, "mean_interband_ε2_from_800_to_2500_nm": 28}, "ground_state": {"method": "r²SCAN", "program": "dft", "energy_above_hull_meV_per_atom": 51, "magnetic_order": "none"}, "notes_on_the_results": {"notes": ["The free electrons' plasma energy is 3.27 eV (3.6 across c and 2.3 along c). The plasmon is given for light polarised across c, where the crystal conducts best. That polarisation's ε₁ first rises through zero at 0.86 eV, but with an ε₂ of 26 that is too damped to count as a plasmon. The lowest zero that is sharp, or has little loss, is the plasmon at 13.76 eV.", "Up to 8 eV, the mean ε₂ of the transitions between bands has a local peak of 11 at 3.8 eV. For light polarised across c, the ε₂ of the transitions between bands is already over 1 at 0.3 eV, the lowest energy that is looked at, so no onset is given. A clear window, in which it stays under 1 just above the plasmon, is looked for only where the plasmon lies under 5 eV.", "At 633 nm, depending on the polarisation, it reflects 51% across c and 45% along c, a contrast of 6 points.", "The absorption of a small sphere of it in water has no strong, clear peak between 0.5 and 5 eV, but rises to 46 μm² per μm³ by 5 eV. The sphere's plasmon needs ε₁ near −3.5 and a small ε₂.", "From 5.96 eV to 6.36 eV, ε₁ is negative for one polarisation and positive for another, and that is the widest of several such stretches. But to count as hyperbolic it has to be larger in size than ε₂ in both, and no such range is 0.05 eV wide. Within that stretch it comes nearest at 6.11 eV, where ε is −0.62 + 7.3i across c and 0.60 + 7.3i along c."]}, "run_times": {"this_property": ["r²SCAN single point with independent-particle optics (10 atoms, 294 k-points, 147-point k-mesh for the optics, 187 bands, k·p interpolation between the k-points): 2.4 min on 4 vCPUs (AMD EPYC)."]}}